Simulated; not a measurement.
{"material": "amorphous SiO₂/largely crystalline HfO₂ with an oxide layer of Eu, at 3.6×10¹⁴ cations/cm²", "family": "thinner and thicker dipole layers between amorphous silica and largely crystalline hafnia", "design": {"dopant": "Eu", "codopant": null, "share": 50, "cations": 4}, "added_cations_1e14_per_cm2": {"Eu": 3.63}, "method": "Learned potentials made this structure. NEP89 quenched the two films, and PET-MAD relaxed them, and then, with every mass set to 25 u, melted the middle of the stack at 5000 K, held it at 3200 K for 4.5 ps, cooled it to 1400 K in 9 ps and then to 100 K, and relaxed it. r²SCAN in VASP at 420 eV (PAW, Γ point, dipole correction) then relaxed it for up to 12 steps, towards 0.12 eV/Å. Atoms tagged 0 stayed where the potentials put them, and those tagged 2 moved as one body. A threshold shift is the vacuum step of a blank, which is the same stack with a layer of HfO₂, less this stack's. The learned potential is poor for open 4f shells, so it melted Y in place of Eu, and only the DFT relaxation tells the two apart. There Eu is trivalent, with its 4f electrons held in the core, so their levels are left out of the gap. Our DFT code has no PAW file of Eu, Gd or Yb with 4f in the core, so VASP calculated these cells. The undoped ones are our DFT code's. The blank's layer has as many cations as this one. What HSE06 adds to the blank is taken from a blank with eight. No cell was tested for whether bonds still join the silica to the hafnia.", "check_against_measurements": "At this dose the method failed its check. With La, Al and Y, mean shifts from the blank were 0.165 V off, where predicting no shift gives 0.166, though the three came out in the measured order. From the stack with no layer, which wasn't the check's zero, they were 0.05 V off. The measured values were interpolated or scaled from other doses, and the other elements and quantities are unchecked at this one. No measured shift was compared for Eu.", "limits": "There is no silicon channel, gate metal or fixed charge, and the layer was put at the interface by hand. The potentials have no explicit long-range electrostatics. PET-MAD's energies favour large dipoles more than r²SCAN's do, so it probably exaggerates differences between layers. The slab's free faces can set its gap. The melt's height is fixed by an assumed volume for each oxide, which the added thickness mostly repeats.", "note": "This is one small glass. Its step scatters from glass to glass by 0.6 to 1.2 V, depending on the layer, so only the mean of many is a prediction. A state's shares are of its weight inside VASP's PAW spheres, and another division would give other shares.", "zero_of_the_shifts": "The blank only adds HfO₂ to HfO₂, which should shift nothing, yet its vacuum step lies 0.21 ± 0.05 V from that of the stack with no layer, for an unknown cause. So the zero of these shifts is unsure by about that much, and those from the blank were mostly more negative than the measured ones.", "threshold_shift_of_all_cells_V": {"mean": -0.26, "standard_error": 0.078, "cells": 127, "mean_from_the_stack_with_no_layer": -0.049}, "r2SCAN": {"vacuum_step_hafnia_less_silica_eV": -1.006, "slab_gap_eV": 4.495, "highest_filled_state_shares": {"O": 0.95, "Si": 0.0, "Hf": 0.05, "Eu": 0.0}, "lowest_empty_state_shares": {"O": 0.17, "Si": 0.0, "Hf": 0.8, "Eu": 0.02}, "threshold_shift_V": -0.054, "largest_force_left_eV_per_angstrom": 0.111, "dopants": {"Eu": {"effective_coordination_number": 5.65, "oxygen_bond_angstrom": 2.344, "share_of_its_oxygens_on_Si": 0.58, "share_of_its_oxygens_on_Hf": 0.68}}, "Si_O_Si_bridges": 42, "oxygens_on_one_Si": 12, "O_O_bonds": 0}, "structure_from_the_learned_potentials": {"cell_angstrom": [10.5, 10.5, 28.0], "elements": "O O Si O O O O Si Si O O Si O O O Si O O Si Si Si O O Si O O O Si O O Si Si O O O O O Si Si O O O Si Si O O Si O O Si O O O O O O O O O Si O Si Si O O O O Si Si O O Si Hf O O O Hf Hf O O O Hf O Hf O Hf Hf O O Hf Hf O O O O Hf O O O O Hf Hf O Hf Hf O O O O O O O O O Hf Hf Hf Hf O O O O O Hf O O Hf O O O O Hf O O O Hf Hf O O O Hf O O O Eu O Eu O Eu O O O O Eu", "tags": "1000101110101100011011011111001100111011010100010001010111100101000010001122121211112122222221222112121221121122111212221221111111121222112212211111111111", "positions_angstrom": [[7.176, 1.785, 10.069], [0.514, 7.755, 8.134], [7.578, 5.099, 6.172], [5.448, 2.96, 7.527], [7.553, 9.896, 10.811], [6.96, 9.418, 5.955], [6.299, 8.578, 14.773], [5.724, 2.192, 13.869], [3.397, 0.126, 9.631], [1.35, 4.02, 5.588], [10.235, 9.573, 11.213], [0.034, 3.964, 6.572], [0.497, 5.332, 14.975], [1.12, 0.48, 12.969], [3.249, 5.728, 5.818], [6.077, 6.374, 8.426], [7.47, 6.648, 5.599], [9.768, 5.843, 9.886], [8.816, 1.856, 9.836], [3.808, 7.034, 6.582], [5.972, 3.739, 11.148], [9.38, 3.312, 9.536], [5.039, 7.69, 5.754], [1.66, 4.96, 13.852], [1.73, 5.851, 12.505], [3.058, 0.61, 16.815], [6.007, 2.53, 12.275], [5.306, 6.456, 11.431], [6.71, 7.757, 7.859], [0.316, 5.029, 7.764], [6.487, 0.266, 9.897], [1.26, 9.898, 11.754], [4.504, 6.445, 7.956], [2.979, 3.756, 7.659], [9.692, 4.056, 12.093], [2.426, 0.227, 10.916], [7.449, 4.369, 10.793], [4.164, 3.02, 8.484], [9.107, 4.521, 10.652], [1.619, 3.37, 13.5], [4.05, 3.232, 5.336], [1.782, 6.365, 9.861], [5.555, 2.891, 5.92], [8.871, 10.295, 11.728], [9.461, 0.794, 8.766], [3.743, 1.508, 8.892], [9.966, 0.881, 7.237], [4.945, 10.252, 10.176], [0.534, 10.145, 6.924], [2.902, 4.169, 6.068], [2.411, 9.718, 8.664], [6.084, 6.475, 10.015], [6.595, 4.036, 5.408], [5.253, 4.946, 11.998], [0.008, 2.388, 6.96], [8.684, 10.419, 13.307], [6.101, 7.358, 12.497], [3.822, 7.009, 11.261], [1.792, 8.372, 11.849], [0.559, 6.25, 8.775], [9.084, 4.483, 6.007], [6.754, 7.222, 13.961], [1.488, 8.949, 7.578], [4.876, 3.58, 9.888], [8.576, 0.774, 6.427], [6.12, 1.372, 5.745], [6.996, 5.216, 7.708], [7.029, 0.372, 6.681], [2.222, 6.885, 11.364], [2.605, 8.134, 6.692], [6.599, 0.377, 8.306], [6.583, 7.89, 6.235], [1.477, 1.966, 17.381], [5.687, 0.606, 16.747], [6.468, 5.606, 22.656], [1.549, 0.358, 20.85], [4.236, 3.683, 18.506], [2.66, 9.105, 21.132], [6.971, 2.381, 14.868], [9.326, 3.856, 20.652], [3.01, 9.522, 14.869], [1.832, 5.429, 16.828], [0.031, 2.102, 18.808], [9.487, 3.887, 18.46], [4.026, 2.108, 22.621], [1.622, 9.302, 16.356], [0.073, 0.354, 22.238], [4.079, 0.358, 20.656], [9.274, 2.107, 22.612], [2.663, 2.108, 21.141], [7.91, 5.605, 21.129], [9.273, 5.61, 22.608], [6.469, 9.101, 22.657], [5.429, 2.052, 18.696], [1.217, 2.106, 22.664], [5.324, 0.352, 22.241], [4.076, 3.855, 20.657], [0.702, 3.854, 17.352], [2.942, 9.249, 19.076], [6.795, 3.853, 20.85], [3.69, 7.456, 18.427], [5.323, 7.353, 22.235], [0.094, 8.776, 15.396], [5.324, 3.854, 22.242], [7.912, 2.105, 21.134], [8.097, 5.532, 19.04], [4.755, 8.885, 17.426], [1.546, 3.856, 20.851], [10.344, 6.026, 17.677], [0.602, 10.434, 17.706], [9.323, 7.354, 20.645], [6.796, 0.354, 20.847], [8.242, 7.491, 16.708], [2.837, 5.508, 18.969], [6.98, 2.194, 17.033], [0.071, 3.856, 22.24], [4.884, 9.75, 15.519], [2.66, 5.607, 21.135], [1.215, 5.608, 22.658], [9.327, 0.359, 20.65], [6.332, 5.846, 14.753], [4.074, 7.353, 20.651], [6.468, 2.102, 22.661], [4.278, 0.357, 18.417], [8.422, 9.142, 19.01], [8.073, 2.182, 18.889], [9.329, 0.444, 18.513], [3.067, 3.632, 16.853], [2.058, 7.513, 17.188], [4.248, 6.071, 17.014], [2.914, 2.074, 18.984], [0.071, 7.355, 22.232], [8.396, 0.588, 16.744], [1.542, 7.356, 20.84], [4.026, 9.103, 22.607], [7.91, 9.104, 21.127], [4.789, 4.818, 15.536], [5.722, 3.886, 17.053], [6.794, 7.355, 20.839], [1.218, 9.102, 22.657], [8.972, 7.218, 18.494], [9.275, 9.106, 22.602], [4.024, 5.608, 22.612], [0.929, 1.637, 15.46], [2.726, 1.454, 14.271], [4.988, 0.721, 14.019], [8.892, 5.743, 15.592], [8.358, 7.248, 14.006], [8.574, 9.312, 15.252], [2.893, 5.408, 14.867], [4.466, 3.139, 14.367], [9.301, 1.379, 11.337], [8.461, 3.79, 16.761], [10.178, 2.248, 13.311]]}, "structure_after_r2SCAN": {"cell_angstrom": [10.5, 10.5, 28.0], "elements": "O O Si O O O O Si Si O O Si O O O Si O O Si Si Si O O Si O O O Si O O Si Si O O O O O Si Si O O O Si Si O O Si O O Si O O O O O O O O O Si O Si Si O O O O Si Si O O Si Hf O O O Hf Hf O O O Hf O Hf O Hf Hf O O Hf Hf O O O O Hf O O O O Hf Hf O Hf Hf O O O O O O O O O Hf Hf Hf Hf O O O O O Hf O O Hf O O O O Hf O O O Hf Hf O O O Hf O O O Eu O Eu O Eu O O O O Eu", "tags": "1000101110101100011011011111001100111011010100010001010111100101000010001122121211112122222221222112121221121122111212221221111111121222112212211111111111", "positions_angstrom": [[7.201, 1.835, 9.993], [0.514, 7.755, 8.134], [7.578, 5.099, 6.172], [5.448, 2.96, 7.527], [7.532, 9.953, 10.812], [6.96, 9.418, 5.955], [6.346, 8.641, 14.622], [5.826, 2.229, 13.681], [3.394, 0.131, 9.635], [1.35, 4.02, 5.588], [10.196, 9.582, 11.127], [0.034, 3.964, 6.572], [0.618, 5.317, 14.749], [1.031, 0.432, 12.928], [3.249, 5.728, 5.818], [6.077, 6.374, 8.426], [7.47, 6.648, 5.599], [9.814, 5.877, 9.909], [8.839, 1.897, 9.812], [3.808, 7.034, 6.582], [5.977, 3.833, 11.061], [9.442, 3.353, 9.58], [5.039, 7.69, 5.754], [1.734, 4.933, 13.598], [1.717, 5.843, 12.28], [3.19, 0.722, 16.49], [6.034, 2.573, 12.098], [5.288, 6.528, 11.366], [6.71, 7.757, 7.859], [0.316, 5.029, 7.764], [6.485, 0.317, 9.892], [1.213, 9.899, 11.693], [4.504, 6.445, 7.956], [2.979, 3.756, 7.659], [9.567, 4.168, 12.177], [2.415, 0.259, 10.918], [7.446, 4.442, 10.691], [4.164, 3.02, 8.484], [9.107, 4.574, 10.671], [1.663, 3.365, 13.216], [4.05, 3.232, 5.336], [1.863, 6.352, 9.726], [5.555, 2.891, 5.92], [8.873, 10.344, 11.676], [9.461, 0.794, 8.766], [3.743, 1.508, 8.892], [9.966, 0.881, 7.237], [4.945, 10.293, 10.18], [0.534, 10.145, 6.924], [2.902, 4.169, 6.068], [2.411, 9.718, 8.664], [6.114, 6.499, 9.994], [6.595, 4.036, 5.408], [5.266, 5.023, 11.956], [0.008, 2.388, 6.96], [8.69, 10.53, 13.247], [6.041, 7.513, 12.367], [3.821, 7.081, 11.146], [1.752, 8.377, 11.708], [0.559, 6.25, 8.775], [9.084, 4.483, 6.007], [6.815, 7.336, 13.756], [1.488, 8.949, 7.578], [4.852, 3.656, 9.848], [8.576, 0.774, 6.427], [6.12, 1.372, 5.745], [6.996, 5.216, 7.708], [7.029, 0.372, 6.681], [2.232, 6.92, 11.216], [2.605, 8.134, 6.692], [6.599, 0.377, 8.306], [6.583, 7.89, 6.235], [1.609, 2.085, 17.125], [5.832, 0.69, 16.461], [6.599, 5.729, 22.311], [1.68, 0.481, 20.505], [4.36, 3.788, 18.201], [2.791, 9.228, 20.787], [7.129, 2.449, 14.6], [9.456, 3.98, 20.307], [3.07, 9.541, 14.634], [1.957, 5.534, 16.522], [0.144, 2.231, 18.511], [9.62, 4.016, 18.147], [4.156, 2.231, 22.275], [1.718, 9.371, 16.137], [0.204, 0.478, 21.892], [4.21, 0.482, 20.311], [9.405, 2.231, 22.266], [2.794, 2.231, 20.796], [8.04, 5.729, 20.783], [9.403, 5.734, 22.262], [6.6, 9.224, 22.312], [5.546, 2.158, 18.38], [1.347, 2.229, 22.319], [5.455, 0.476, 21.896], [4.207, 3.978, 20.312], [0.884, 3.98, 17.151], [3.035, 9.361, 18.73], [6.926, 3.977, 20.504], [3.812, 7.563, 18.106], [5.454, 7.476, 21.89], [0.144, 8.785, 15.302], [5.454, 3.977, 21.897], [8.042, 2.228, 20.789], [8.243, 5.637, 18.721], [4.889, 9.008, 17.174], [1.677, 3.979, 20.506], [10.462, 6.127, 17.352], [0.739, 10.569, 17.439], [9.454, 7.478, 20.3], [6.927, 0.478, 20.502], [8.237, 7.477, 16.445], [3.011, 5.617, 18.65], [7.085, 2.305, 16.782], [0.202, 3.979, 21.895], [4.935, 9.838, 15.27], [2.79, 5.731, 20.789], [1.346, 5.732, 22.313], [9.458, 0.483, 20.304], [6.457, 5.914, 14.496], [4.205, 7.476, 20.305], [6.599, 2.225, 22.316], [4.409, 0.466, 18.102], [8.574, 9.26, 18.642], [8.188, 2.304, 18.602], [9.473, 0.584, 18.218], [3.211, 3.758, 16.558], [2.154, 7.593, 16.932], [4.317, 6.234, 16.634], [3.052, 2.183, 18.672], [0.202, 7.478, 21.887], [8.549, 0.797, 16.47], [1.673, 7.479, 20.495], [4.157, 9.227, 22.262], [8.04, 9.228, 20.781], [4.886, 4.906, 15.251], [5.85, 4.024, 16.777], [6.924, 7.478, 20.494], [1.348, 9.226, 22.312], [9.106, 7.312, 18.156], [9.406, 9.23, 22.257], [4.155, 5.732, 22.267], [0.979, 1.789, 15.255], [2.785, 1.496, 13.969], [5.108, 0.754, 13.788], [8.965, 5.785, 15.208], [8.412, 7.403, 13.691], [8.585, 9.399, 15.166], [3.001, 5.419, 14.547], [4.583, 3.168, 14.197], [9.317, 1.419, 11.301], [8.618, 3.83, 16.449], [10.039, 2.265, 13.416]]}, "run_times": ["melt and quench of 2 cells with the learned potential PET-MAD, 64 runs (154 atoms): 1,886 to 5,614 s each on 4 vCPUs (AMD EPYC, Intel Xeon).", "r²SCAN relaxation in VASP, 127 runs (154 atoms): 874 to 3,984 s each on 16 vCPUs (AMD EPYC, Intel Xeon).", "HSE06 single point in VASP, 4 runs (154 atoms): 1,485 to 1,872 s each on 16 vCPUs (AMD EPYC, Intel Xeon)."]}